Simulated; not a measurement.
{"formula": "Na2ReF7", "space_group": "C2/c", "property": "Bader charges", "method": {"name": "r²SCAN, with Bader's analysis of the density", "program": "our DFT code", "known_error": "In our tests on over 100 crystals, our DFT code's and VASP's mean charges of an element differed by 0.01 e in the median, and by about 0.3 e at most, in perchlorates, where our DFT code's match a calculation with all the electrons."}, "notes": ["A Bader charge is not an oxidation state: in a salt it's usually smaller, and in an alloy it also counts how the atoms share the space.", "Our own script averages the atoms' charges, and gives any maximum of the density on a bond between two like atoms of a non-metal or metalloid to those atoms.", "The values leave out spin–orbit coupling.", "The remaining notes are on the crystal's structure and ground state.", "With spin–orbit coupling a gap in r²SCAN is usually too narrow, so it needn't be nearer the real one than the gap without.", "The magnetic orders were compared without spin–orbit coupling, which is strong on Re, and can change which is lowest.", "r²SCAN can choose the wrong magnetic order, or give one to a crystal that really has none."], "caution": "The crystal's structure or ground state is in some doubt; see the notes after the results.", "structure": {"cell": {"a": 12.469, "b": 6.135, "c": 8.615, "beta": 128.01}, "sites": [["Na", "8f", 0.1927, 0.0806, 0.2887], ["Re", "4e", 0, 0.6261, 0.25], ["F", "4e", 0, 0.9428, 0.25], ["F", "8f", 0.0872, 0.3272, 0.027], ["F", "8f", 0.1192, 0.3723, 0.3766], ["F", "8f", 0.1627, 0.2995, 0.7774]], "relaxed_in": "r²SCAN", "starting_structure": "a calculated one from the Alexandria database"}, "values": {"mean_charges_e": {"Na": 0.92, "Re": 2.93, "F": -0.68}, "mean_basin_volumes_Å3": {"Na": 8.7, "Re": 9.6, "F": 14.2}}, "ground_state": {"method": "r²SCAN", "program": "our DFT code", "energy_above_hull_meV_per_atom": 2, "magnetic_order": "antiferromagnetic"}, "notes_on_the_results": {"notes": ["The basins leave out 3% of the cell, where the density is under 0.001 electrons per bohr³.", "The remaining notes are on the crystal's structure and ground state.", "Without a U, the gap in r²SCAN of a compound with moments on an open d shell can be several times too narrow."]}, "run_times": {"this_property": ["Our DFT code, r²SCAN single point with Bader charges (20 atoms, 144 k-points, spin-polarised): 39 s on 16 vCPUs (AMD EPYC)."]}}